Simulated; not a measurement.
{"fragment": "N2", "formula": "N2", "face": "NiAl(100)", "about": "Part of a network of reactions for the thermal atomic layer deposition of NiAl on itself. The slab was cut from the crystal at rev-vdW-DF2's lattice (a = 2.881 Å), and is 8.6 Å thick, with its lowest 57% of atoms held and Al outermost. In rev-vdW-DF2 its surface energy is 26% above that of the lowest face that was tried, (110), at chemical potentials midway between those of the film's equilibria with its two neighbouring solids. In rev-vdW-DF2's tests of this slab with Cl, CO and an adatom, a finer k-mesh than the energies' moved an energy of adsorption by up to 0.02 eV (1.4%), a wider cell (where the site was the same) by 0.007 eV (0.4%), and more held layers by 0.03 eV (1.9%), where the percentages are of those energies' mean size.", "method": "Plane-wave PAW DFT. rev-vdW-DF2 made the structures and vibrations, from starts that learned potentials proposed, and r²SCAN+rVV10, optB88-vdW and RPBE are single points on those structures. optB88-vdW is close kin to rev-vdW-DF2, so their agreement shows little, and RPBE has no dispersion, so it binds large fragments too weakly. A star marks what is adsorbed. Each fragment is alone in its cell on a clean face, where a film that grows is crowded and rough. Energies are electronic, with no zero-point energy unless they say so. The slab is Al48Ni36, with its lowest 48 atoms held, in a cell of 1.00 nm² by 27.5 Å, with a dipole correction. Its k-mesh is 2×2 shifted for structures and 3×3 shifted for energies, which are extrapolated from a Gaussian smearing of 0.2 eV. Each energy had a search for lower electronic states. rev-vdW-DF2's also tested for a magnet, and the other methods have spin only where it found one. Free molecules and solids were relaxed in rev-vdW-DF2 too, in cells and meshes of their own, and each method has one cutoff for them and the slab. Atoms count as bonded within 1.22 times the sum of their covalent radii plus 0.1 Å, and hollows of different stacking aren't told apart. Wavenumbers are with the slab held still, so by the reduced mass the stretch of a bond to one of its atoms is too low, by up to about half where that atom is much the lighter.", "search": "The learned potential PET-MAD relaxed 40 starts, which were made by docking it at random sites. It then tried 16 changes to the lowest. Another learned potential relaxed 48 more starts. DFT relaxed 4 of the proposed structures.", "known_errors": ["Against 9 binding energies of H, O and small molecules on Ru, Rh and Ir, derived from measurements, the mean absolute error was 0.33 eV (29% of the mean size) in rev-vdW-DF2, 0.49 (43%) in r²SCAN+rVV10, 0.33 (29%) in optB88-vdW and 0.29 (25%) in RPBE. In rev-vdW-DF2, all of them were too strong. RPBE's error is mostly that of NH₃ and two alkanes, which it binds too weakly or not at all. In rev-vdW-DF2, 7 differences between them of over 0.2 eV (0.61 on average) were 25% off, and 100% had the right sign. So rev-vdW-DF2 missed our pass mark (0.2 eV and 25%, with differences under 50% off and 85% right in sign). Trends between faces are barely tested. No measured case had a halogen, a precursor or a large ligand, or was on Mo or a compound.", "A random 75 early fragments were searched again, about three times as hard and from another seed. In rev-vdW-DF2 that found a state over 0.1 eV lower (3% of a mean formation energy) in 6 of them, by at most 0.8 eV. The larger ones among them had had about 50 to 65 starts on PET-MAD, where later ones have 112."], "adsorption_energy_eV": {"reaction": "N2(g) → N2*", "rev-vdW-DF2": -1.0, "r²SCAN+rVV10": -1.09, "optB88-vdW": -1.08, "RPBE": -0.14, "range": "0.95 eV, 115% of their mean size (0.09 eV without RPBE)", "signs": "agree"}, "formation_energy_eV": {"reaction": "2 NH3(g) → N2* + 3 H2(g)", "rev-vdW-DF2": 0.68, "r²SCAN+rVV10": 0.9, "optB88-vdW": 0.47, "RPBE": 1.47, "range": "1.00 eV, 114% of their mean size (0.43 eV without RPBE)", "signs": "agree"}, "desorption": {"about": "Whole, by detailed balance with an ideal gas, assuming that every collision sticks with no barrier, on 15 sites a nm². It may react sooner. The adsorbate's atoms vibrate harmonically on a rigid slab, with imaginary modes and those under 50 cm⁻¹ raised to that, which understates the entropy of what is loosely bound.", "°C": [200, 300, 400], "rev-vdW-DF2_zero_point_change_on_adsorbing_eV": 0.04, "free_energy_of_adsorption_at_10_Pa_eV": {"rev-vdW-DF2": [0.19, 0.44, 0.69], "r²SCAN+rVV10": [0.11, 0.36, 0.61], "optB88-vdW": [0.12, 0.37, 0.62]}, "log10_rate_constant_per_s": {"rev-vdW-DF2": [6.3, 8.1, 9.3], "r²SCAN+rVV10": [5.3, 7.3, 8.6], "optB88-vdW": [5.5, 7.4, 8.7], "range": [1.0, 0.8, 0.7]}, "unbound_at_this_structure_or_too_weakly_bound_for_a_rate_in": ["RPBE"]}, "in_rev-vdW-DF2": {"bonded": "N to 2 Al and 1 Ni; N to 2 Al", "bonds_to_the_slab_Å": {"N1–Al(s)": [1.89, 1.89], "N1–Ni(s)": [2.25], "N2–Al(s)": [1.91, 1.91]}, "own_bonds_Å": {"N1–N2": 1.42}, "bader_charge_e": -2.62, "bader_charges_e": {"N1": -1.33, "N2": -1.29}, "work_function_eV": {"clean": 4.22, "with_it": 4.35}, "d_band_centre_of_the_bonded_atoms_when_clean_eV": -1.98, "largest_move_of_a_slab_atom_Å": 0.15, "wavenumbers_cm-1": "216 329 455 510 643 839", "poses_and_their_eV_above_it_on_the_structures_mesh": [["N to 2 Al and 1 Ni; N to 2 Al", 0.0], ["N to 2 Al and 1 Ni (×2)", 0.01], ["N to 1 Al", 0.61], ["no bond to the slab", 0.87]], "structure_Å": "N1 0.00 0.00 0.71; N2 0.77 1.15 1.02; Ni(s) 0.28 0.42 -1.48; Al(s) 0.73 -1.60 0.01; Al(s) -1.75 0.05 0.01; Al(s) 0.00 2.59 0.04; Al(s) 2.39 0.99 0.04"}, "run_times": ["a search for a fragment's poses with the learned potential PET-MAD (86 atoms): 152 s on 16 vCPUs (AMD EPYC).", "relaxations with a learned potential, and not DFT (86 atoms): 6 s on one shared H100.", "rev-vdW-DF2 relaxation of a slab, 5 runs (84 to 86 atoms): 48 to 146 s each on 16 vCPUs (AMD EPYC, Intel Xeon).", "rev-vdW-DF2 single point on a slab, with a search for lower electronic states, 4 runs (84 to 86 atoms): 37 to 334 s each on 16 vCPUs (AMD EPYC, Intel Xeon).", "r²SCAN+rVV10 single point on a slab, with a search for lower electronic states, 2 runs (84 to 86 atoms): 130 to 152 s each on 16 vCPUs (AMD EPYC).", "optB88-vdW single point on a slab, with a search for lower electronic states, 2 runs (84 to 86 atoms): 40 to 73 s each on 16 vCPUs (AMD EPYC, Intel Xeon).", "RPBE single point on a slab, with a search for lower electronic states, 2 runs (84 to 86 atoms): 44 to 105 s each on 16 vCPUs (Intel Xeon).", "rev-vdW-DF2 force constants of an adsorbate by finite differences in the DFT code (86 atoms): 180 s on 16 vCPUs (Intel Xeon)."]}